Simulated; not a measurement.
{"formula": "Al8Ta6O27F", "space_group": "P1", "property": "band gap and magnetic moments under pressure", "method": {"name": "r²SCAN, from cells of slightly less and more volume with the shape and atoms relaxed, at 0 K", "program": "dft", "known_error": "In our tests of r²SCAN on nine mostly stiff crystals without moments, the gap's dE/d ln V was on average 1.0 eV from the measured one and its dE/dP 7 meV per GPa, though a soft crystal's error per GPa can be many times that, and those tests say nothing of a magnet's slopes."}, "notes": ["The slopes leave out spin–orbit coupling, which can change them.", "The remaining notes are on the crystal's structure and ground state.", "Where the moments lie on non-metals, the gap in r²SCAN can be far narrower than a hybrid functional's.", "r²SCAN can choose the wrong magnetic order, or give one to a crystal that really has none."], "caution": "The crystal's structure or ground state is in some doubt; see the notes after the results.", "values": {"gap_slope_with_pressure_meV_per_GPa": 5.8, "gap_slope_with_log_volume_eV": -1.24, "least_direct_gap_slope_with_log_volume_eV": null, "log_moment_slope_with_log_volume": null, "hydrostatic_bulk_modulus_GPa": 212}, "structure": {"cell": {"a": 7.374, "b": 8.656, "c": 8.656, "alpha": 95.08, "beta": 115.21, "gamma": 115.21}, "sites": [["Al", "1a", 0, 0, 0], ["Al", "1a", 0.0468, 0.7689, 0.2303], ["Al", "1a", 0.182, 0.3651, 0.6435], ["Al", "1a", 0.4084, 0.7098, 0.2899], ["Al", "1a", 0.5037, 0.504, 0.5036], ["Al", "1a", 0.5516, 0.2736, 0.7345], ["Al", "1a", 0.677, 0.8607, 0.138], ["Al", "1a", 0.9079, 0.2102, 0.7894], ["Ta", "1a", 0.0678, 0.6542, 0.8416], ["Ta", "1a", 0.4056, 0.8163, 0.6786], ["Ta", "1a", 0.4929, 0.403, 0.0921], ["Ta", "1a", 0.5691, 0.153, 0.3421], ["Ta", "1a", 0.9071, 0.3163, 0.1797], ["Ta", "1a", 0.9938, 0.9048, 0.591], ["O", "1a", 0.0013, 0.1265, 0.6427], ["O", "1a", 0.046, 0.8789, 0.8419], ["O", "1a", 0.0612, 0.6969, 0.6089], ["O", "1a", 0.0877, 0.4394, 0.7832], ["O", "1a", 0.1432, 0.682, 0.0853], ["O", "1a", 0.1609, 0.227, 0.9936], ["O", "1a", 0.2359, 0.4744, 0.2947], ["O", "1a", 0.2323, 0.0089, 0.213], ["O", "1a", 0.3071, 0.796, 0.4244], ["O", "1a", 0.3428, 0.0308, 0.6919], ["O", "1a", 0.3835, 0.5829, 0.6375], ["O", "1a", 0.4175, 0.805, 0.915], ["O", "1a", 0.4421, 0.3715, 0.849], ["O", "1a", 0.4993, 0.6239, 0.1435], ["O", "1a", 0.5448, 0.3782, 0.3442], ["O", "1a", 0.562, 0.1966, 0.1105], ["O", "1a", 0.5886, 0.9383, 0.2827], ["O", "1a", 0.6415, 0.1837, 0.5856], ["O", "1a", 0.662, 0.7286, 0.4945], ["O", "1a", 0.729, 0.5065, 0.7135], ["O", "1a", 0.7337, 0.9756, 0.7918], ["O", "1a", 0.8092, 0.2973, 0.9259], ["O", "1a", 0.8175, 0.7858, 0.032], ["O", "1a", 0.8418, 0.5275, 0.1931], ["O", "1a", 0.8813, 0.0831, 0.1383], ["O", "1a", 0.9221, 0.3059, 0.4175], ["O", "1a", 0.9448, 0.871, 0.3504], ["F", "1a", 0.3075, 0.2763, 0.5227]], "relaxed_in": "r²SCAN", "starting_structure": "a calculated one from the Alexandria database"}, "ground_state": {"method": "r²SCAN", "program": "dft", "energy_above_hull_meV_per_atom": 41, "band_gap_eV": 0.24, "band_gap_with_spin_orbit_eV": 0.25, "magnetic_order": "ferromagnetic", "kind_of_order_is_decided_in_this_method": false}, "notes_on_the_results": {"notes": ["With 1% less and more volume (steps of 0.01 in ln V), and the shape and atoms relaxed, in the same magnetic order, the pressure changes by +2.16 and −2.08 GPa, which is a bulk modulus of 212 GPa. Each 1% of volume changes a by 0.26%, b by 0.32% and c by 0.32%, and the angles too.", "The r²SCAN gap changes by +12 meV when squeezed and by −13 meV when stretched, so dE/d ln V is −1.24 eV and dE/dP is 5.8 meV per GPa.", "The least direct gap is given no slope, since the cell folds the bands of a smaller one.", "The moments are too weak for a slope, at 0.027 μB per atom. From the squeezed cell to the stretched one, the integral of the spin density's size is 0.027, 0.027 and 0.027 μB per atom.", "The remaining notes are on the crystal's structure and ground state.", "The magnetic order is undecided, since the lowest states are too close to rank with confidence. The spins lie 7.4 Å or more apart and hardly couple, so they would be paramagnetic at all but the lowest temperatures.", "The ground state's band edges weren't searched for again with spin–orbit coupling, so its gap with that may be too wide."]}, "run_times": {"this_property": ["r²SCAN relaxation in a fixed cell, 9 runs (42 atoms, 100 k-points, spin-polarised): from 2.3 min (3 steps) to 8.8 min (5 steps) on 16 vCPUs, summing to 46 min.", "r²SCAN single point with band energies, 3 runs (42 atoms, 100 k-points, spin-polarised): from 2.3 min (bands at 153 k-points) to 11 min (bands at 207 k-points) on 16 vCPUs, summing to 16 min.", "Together these used 16 vCPU-hours."]}}